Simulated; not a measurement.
{"formula": "Y2Ir4Ga3Al", "space_group": "P-4m2", "property": "relaxed structure and formation energy", "method": {"name": "r²SCAN", "program": "our DFT code", "known_error": "On alloys and other crystals with few anions or none in our tests, it missed measured formation enthalpies by 0.05 eV per atom and volumes by 1.5% on average. Its competing phases and elements may have used any of our builds. Put on one zero, their energies agreed within 0.13 meV per atom in nine of ten, but about one magnetic run in fifty ended in another state."}, "notes": ["A learned potential took the relaxation's first steps, and DFT finished it. No distortion of lower symmetry was looked for, except any that an order of spins or orbitals brings, so the crystal may be unstable against one.", "The values with spin–orbit coupling rest on a further run, with no atom moved. All the others leave it out. In our tests on six compounds, our DFT code and VASP differed by 0.01 eV per atom on average in the coupling's effect on the formation energy.", "The hull is built from a list of measured and predicted phases of these elements, in the same method. Most of those were relaxed by a learned potential and then loosely by DFT, which in a few left the potential's cell as it was.", "In our tests the cohesive energies of 22 transition metals missed by 0.4 eV per atom on average, and a compound carries its elements' errors in proportion.", "The states at the Fermi level are averaged over about 0.1 eV.", "A label such as Ir1 counts that element's sites, in the structure's order.", "The formation energy is relative to hcp Y (ferromagnetic in r²SCAN, unlike the real metal; the moments lower that metal by about 40 meV per Y atom), fcc Ir, α-Ga and fcc Al.", "Our list of phases has no other structure of this formula, so none was compared."], "structure": {"cell": {"a": 4.194, "c": 10.181}, "sites": [["Y", "2g", 0, 0.5, 0.2334], ["Ir", "1a", 0, 0, 0], ["Ir", "1b", 0.5, 0.5, 0], ["Ir", "2g", 0, 0.5, 0.6323], ["Ga", "1c", 0.5, 0.5, 0.5], ["Ga", "2g", 0, 0.5, 0.8722], ["Al", "1d", 0, 0, 0.5]], "relaxed_in": "r²SCAN", "before_relaxation": {"source": "a calculated one from the Alexandria database", "space_group": "P-4m2", "cell": {"a": 4.216, "c": 10.319}, "sites": [["Y", "2g", 0, 0.5, 0.2335], ["Ir", "1a", 0, 0, 0], ["Ir", "1b", 0.5, 0.5, 0], ["Ir", "2g", 0, 0.5, 0.6334], ["Ga", "1c", 0.5, 0.5, 0.5], ["Ga", "2g", 0, 0.5, 0.8715], ["Al", "1d", 0, 0, 0.5]]}}, "values": {"formation_energy_eV_per_atom": -0.852, "energy_above_hull_meV_per_atom": 49, "cohesive_energy_eV_per_atom": 5.74, "band_gap_eV": 0.0, "states_at_fermi_level_per_eV_per_atom": 0.4, "unenhanced_sommerfeld_coefficient_mJ_per_K2_per_mol_of_atoms": 0.95, "density_g_per_cm3": 10.97, "volume_Å3_per_atom": 17.9, "magnetic_order": "none", "formation_energy_with_spin_orbit_eV_per_atom": -0.835, "band_gap_with_spin_orbit_eV": 0.0, "states_at_fermi_level_with_spin_orbit_per_eV_per_atom": 0.43, "dimensions_of_bonding": 3, "is_polar": false, "nearest_neighbours_Å": {"Ir–Ga": 2.44, "Ir–Al": 2.49, "Y–Ga": 3.15}, "neighbours": {"Y": "6 Ga (4 at 3.15 and 2 at 3.43 Å), 8 Ir (4 at 3.17 and 4 at 3.27 Å) and 2 Al at 3.43 Å", "Ir1 and Ir2": "4 Ga at 2.47 Å, 4 Ir at 2.97 Å and 4 Y at 3.17 Å [distorted cuboctahedron]", "Ir3": "3 Ga (1 at 2.44 and 2 at 2.49 Å), 2 Al at 2.49 Å and 4 Y at 3.27 Å", "Ga1": "4 Ir at 2.49 Å, 4 Al at 2.97 Å and 4 Y at 3.43 Å [distorted cuboctahedron]", "Ga2": "5 Ir (1 at 2.44 and 4 at 2.47 Å) and 4 Y at 3.15 Å", "Al": "4 Ir at 2.49 Å, 4 Ga at 2.97 Å and 4 Y at 3.43 Å [distorted cuboctahedron]"}, "shortest_distances_of_other_pairs_Å": {"Ga–Ga": 3.95}, "lowest_mixture_of_other_formulas": [{"formula": "Y2Ir3Ga5", "space_group": "Ibam", "share_of_atoms": 0.5, "formation_energy_eV_per_atom": -0.843, "structure_is_from": "Alexandria"}, {"formula": "IrAl", "space_group": "Pm-3m", "share_of_atoms": 0.2, "formation_energy_eV_per_atom": -1.037, "structure_is_from": "the Materials Project"}, {"formula": "YIr2", "space_group": "Fd-3m", "share_of_atoms": 0.15, "formation_energy_eV_per_atom": -0.872, "structure_is_from": "the Materials Project"}, {"formula": "YIrGa", "space_group": "Pnma", "share_of_atoms": 0.15, "formation_energy_eV_per_atom": -0.944, "structure_is_from": "the Materials Project"}], "energy_above_that_mixture_meV_per_atom": 49}, "notes_on_the_results": {"notes": ["No lower state came from starting with parallel or opposed spins."]}, "run_times": {"relaxation_and_ground_state": ["The learned potential PET-MAD, first guess at the structure, which DFT may not use (10 atoms): 10 s on 4 vCPUs (AMD EPYC).", "Our DFT code, r²SCAN single point, 8 runs (10 atoms): from 12 s (216 k-points, light settings) to 27 s (196 k-points, spin-polarised, light settings) on 4 vCPUs (AMD EPYC), summing to 2.4 min.", "Our DFT code, r²SCAN single point, 4 runs (20 atoms, spin-polarised, light settings): from 18 s (98 k-points) to 26 s (108 k-points) on 16 vCPUs (AMD EPYC), summing to 88 s.", "Our DFT code, r²SCAN relaxation (10 atoms, 256 k-points, 4 steps): 10 s on 16 vCPUs (AMD EPYC).", "Our DFT code, r²SCAN single point with band energies (10 atoms, 256 k-points, bands at 126 k-points): 13 s on 16 vCPUs (AMD EPYC).", "Our DFT code, r²SCAN single point with density of states (10 atoms, 147 k-points, 1,176-point k-mesh for the density of states): 26 s on 4 vCPUs (AMD EPYC).", "Our DFT code, r²SCAN+SOC single point with density of states (10 atoms, 147 k-points, 1,176-point k-mesh for the density of states): 36 s on 16 vCPUs (AMD EPYC).", "Together these used 51 vCPU-minutes."]}}